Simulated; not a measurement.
{"formula": "C8H7KO2S", "space_group": "P2_1/c", "property": "effective masses", "method": {"name": "r²SCAN+rVV10 without spin–orbit coupling or phonons, as the bare bands' conductivity masses, averaged over each edge's carriers at 300 K", "program": "The DFT code and BoltzTraP2 26.3.1"}, "notes": ["The layers lie in the bc plane.", "A carrier's mass is the harmonic mean over directions.", "The distance to the next band is the least at one k-point, among the states within 0.1 eV of the edge.", "A density-of-states mass gives the effective density of states at 300 K, and can lie under the conductivity mass where a band isn't parabolic.", "Coordinates of k are in the reciprocal axes of the conventional cell.", "The remaining notes are on the crystal's structure and ground state.", "The gap in r²SCAN+rVV10 is typically 20 to 30% too narrow, by our tests."], "caution": "Some of these results are doubtful; see the notes after them.", "structure": {"cell": {"a": 14.976, "b": 6.944, "c": 8.187, "beta": 99.66}, "sites": [["K", "4e", 0.0609, 0.1117, 0.3023], ["H", "4e", 0.2411, 0.1126, 0.1519], ["H", "4e", 0.2604, 0.6414, 0.42], ["H", "4e", 0.3334, 0.5395, 0.7331], ["H", "4e", 0.3361, 0.2119, 0.2863], ["H", "4e", 0.4288, 0.6117, 0.4808], ["H", "4e", 0.4285, 0.0721, 0.4807], ["H", "4e", 0.5116, 0.504, 0.2582], ["C", "4e", 0.1495, 0.5791, 0.1306], ["C", "4e", 0.2508, 0.5606, 0.1667], ["C", "4e", 0.2933, 0.0852, 0.2587], ["C", "4e", 0.2983, 0.5967, 0.3246], ["C", "4e", 0.2979, 0.0017, 0.5421], ["C", "4e", 0.3923, 0.5782, 0.3583], ["C", "4e", 0.3918, 0.0221, 0.5756], ["C", "4e", 0.4385, 0.5195, 0.2335], ["O", "4e", 0.1034, 0.0613, 0.6615], ["O", "4e", 0.2465, 0.0426, 0.3929], ["S", "4e", 0.1057, 0.7093, 0.5422]], "relaxed_in": "r²SCAN+rVV10", "starting_structure": "a measured one from the Crystallography Open Database"}, "values": {"electron_mass_mₑ": 19, "electron_masses_by_direction_mₑ": {"at 16° from a": 14, "along b": 19, "at 16° from the normal to the ab plane": 30}, "electron_mass_within_layers_mₑ": 22, "electron_density_of_states_mass_mₑ": 14, "effective_density_of_conduction_states_at_300_K_per_cm3": 1.2e+21, "conduction_bottom_at": "near k = (0.37, 0, −0.29)", "distance_to_the_next_conduction_band_eV": 0.0, "hole_mass_mₑ": 14, "hole_masses_by_direction_mₑ": {"along b": 9.1, "at 4° from the normal to the ab plane": 14, "at 4° from a": 36}, "hole_mass_within_layers_mₑ": 11, "hole_density_of_states_mass_mₑ": 7.6, "effective_density_of_valence_states_at_300_K_per_cm3": 5.3e+20, "valence_top_at": "Γ", "distance_to_the_next_valence_band_eV": 0.0}, "ground_state": {"method": "r²SCAN+rVV10", "program": "dft", "energy_above_hull_meV_per_atom": 198, "magnetic_order": "none"}, "notes_on_the_results": {"notes": ["HSE06 puts the conduction bottom at Γ, so the electrons' masses may differ from these.", "The remaining notes are on the crystal's structure and ground state.", "Its volume ends 6% smaller than in the measured structure from which it began. The calculation leaves out thermal and zero-point expansion."], "on_the_method": {"known_error": "We have no test on bands as narrow as its electrons' and holes', whose masses depend strongly on the functional, and whose real carriers often hop as small polarons."}}, "run_times": {"this_property": ["r²SCAN+rVV10 single point with band energies, 6 runs (76 atoms, 12 k-points): from 11 s (bands at 1 k-point) to 1.7 min (bands at 320 k-points) on 16 vCPUs (AMD EPYC), summing to 4.8 min.", "BoltzTraP2, band interpolation and Boltzmann transport (76 atoms, 12 bands, 195 irreducible k-points): 3 s on 4 vCPUs (AMD EPYC).", "Together these used 77 vCPU-minutes."]}}